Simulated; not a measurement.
{"formula": "V2OF7", "space_group": "Cm", "property": "band gap", "method": {"name": "HSE06, without phonons or spin–orbit coupling", "program": "dft", "known_error": "In our tests on seven magnetic oxides of Ti or V, HSE06's gap was 0.9 to 2.2 eV wider than the measured one."}, "notes": ["The least direct gap is taken within one spin.", "HSE06's band edges were sought on its k-mesh, at points where the ground state's bands lie at or near their edges, and where its own levels pointed to a narrower gap. So a place that symmetry doesn't fix is usually taken from those bands, and is only rough.", "Excitations within a partly filled d shell can absorb light far below this gap.", "Coordinates of k are in the reciprocal axes of the conventional cell.", "The remaining notes are on the crystal's structure and ground state.", "r²SCAN+U+rVV10 can choose the wrong magnetic order, or give one to a crystal that really has none.", "A U can give moments to a compound with one d electron that really has none, as it does the metal SrVO₃, and VO₂, whose ions really pair."], "caution": "The crystal's structure or ground state is in some doubt; see the notes after the results.", "values": {"band_gap_eV": 3.48, "gap_type": "indirect", "valence_top_at": "near k = (0, 0.38, 0.5)", "conduction_bottom_at": "near k = (0, 0.6, 0)", "least_direct_gap_eV": 3.58, "least_direct_gap_at": "zone-boundary point k = (0.5, 0.5, 0)", "sizes_of_the_largest_moments_within_atomic_spheres_μB": {"V": 0.73}}, "structure": {"cell": {"a": 9.655, "b": 5.97, "c": 6.713, "beta": 133.16}, "sites": [["V", "2a", 0, 0, 0], ["V", "2a", 0.0295, 0, 0.5396], ["O", "2a", 0.2203, 0, 0.8459], ["F", "2a", 0.1388, 0, 0.3848], ["F", "2a", 0.7896, 0, 0.9306], ["F", "2a", 0.8692, 0, 0.6156], ["F", "4b", 0.0725, 0.269, 0.0251], ["F", "4b", 0.4554, 0.2282, 0.4212]], "relaxed_in": "r²SCAN+U+rVV10 (U = 1 eV on V)", "starting_structure": "a calculated one from the Alexandria database"}, "ground_state": {"method": "r²SCAN+U+rVV10", "program": "dft", "energy_above_hull_meV_per_atom": 74, "band_gap_eV": 1.63, "magnetic_order": "ferromagnetic", "kind_of_order_is_decided_in_this_method": false}, "notes_on_the_results": {"notes": ["Both edges belong to the majority spin.", "The remaining notes are on the crystal's structure and ground state.", "Another structure of this formula, one from the Materials Project in space group Pc, lies 47 meV per atom below the crystal.", "The magnetic order is undecided, since the lowest states are too close to rank with confidence.", "The gap depends on the order: in r²SCAN+U+rVV10 and on the same k-points, another state, with opposed spins and no net moment, has a gap that is 0.11 eV wider."]}, "run_times": {"this_property": ["HSE06 single point with band energies (10 atoms, 45 k-points, bands at 8 k-points, spin-polarised): 29 s on 16 vCPUs (AMD EPYC)."]}}